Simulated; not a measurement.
{"formula": "AgCuS", "space_group": "Pnma", "property": "point defect", "of": {"defect": "Sm on Ag's site"}, "method": {"name": "HSE06 supercell at one k-point, with the atoms held where r²SCAN left them after a search in PBEsol, and corrected for its size, with the 4f electrons of Sm held in the core, as many as Sm³⁺ has", "program": "VASP 6.6.1, with our DFT code for the band gap and the permittivities, and pydefect 0.10.1 for the correction", "known_error": "This sort of defect wasn't checked systematically, but donors' levels deeper than 0.1 eV were 0.3 eV from measured ones on average, and anion vacancies' 0.5 eV; any level at which the 4f shell of Sm gains or loses an electron is missing, and so is any charge that needs one."}, "notes": ["Charges from +2 to 0 were calculated, in a supercell of 48 atoms whose images lie 10.3 Å apart. There, at one mean-value k-point, away from Γ, VASP relaxed twelve defect structures with PBEsol, and then, with r²SCAN, the best at each charge that the defect held. A relaxation stops, often at its first step in the second functional, once it is predicted to gain under 4 meV more in the first or 8 meV in the second, and that gain is counted. One that runs out of steps may have up to 50 meV left. The size correction (after Kumagai and Oba) uses a static permittivity of 12 to 22 by axis. Of two sites it is on the one that is lowest at a charge of +2, by 0.00 eV in PBEsol. Its other charges were started only there, and on another site its levels may differ.", "Only the nearest neighbours are listed, so longer bonds may be left out.", "The remaining notes are on the crystal's structure and ground state.", "A measured crystal that otherwise matches it is reported with a distortion to a lower symmetry, which the calculated one lacks.", "r²SCAN puts Cu's and Ag's filled d levels too high, so such a compound's gap is typically 0.6 to 1.1 eV too narrow, and can close."], "caution": "Some of these results are doubtful; see the notes after them.", "values": {"host_band_gap_eV": 1.22, "stable_charges": [2, 1, 0], "further_charges_may_be_stable": true, "transition_levels": [{"charges": "+2/+1", "above_valence_band_eV": null, "below_conduction_band_eV": null}, {"charges": "+1/0", "above_valence_band_eV": null, "below_conduction_band_eV": null}]}, "structure": {"cell": {"a": 8.156, "b": 3.98, "c": 6.577}, "sites": [["Ag", "4c", 0.0127, 0.25, 0.1787], ["Cu", "4c", 0.24, 0.25, 0.8015], ["S", "4c", 0.2268, 0.25, 0.4519]], "relaxed_in": "r²SCAN", "starting_structure": "a measured one from the Crystallography Open Database"}, "ground_state": {"method": "r²SCAN", "program": "our DFT code", "energy_above_hull_meV_per_atom": 17, "magnetic_order": "none"}, "notes_on_the_results": {"notes": ["VASP then ran HSE06 on three of the defect's structures and on the perfect cell, with the atoms held. Those are the states that were stable in r²SCAN or might become so, and the hybrid hasn't tested any other charge. The valence-band top is the perfect cell's highest level, moved by r²SCAN's step from its k-point to the true top, and the gap of 1.2 eV is HSE06's by our DFT code.", "A carrier that is widely spread in r²SCAN isn't shown to be localised in the hybrid. In so small a cell its exchange with itself and the size correction then make its level too deep, so that isn't settled.", "As the Fermi level rises through the gap, the defect's charge goes from +2 to +1, then 0. (+2/+1) isn't settled, and came out 0.82 eV above the valence-band top and 0.40 eV below the conduction-band bottom. (+1/0) isn't settled, and came out 0.89 eV above the valence-band top and 0.33 eV below the conduction-band bottom. No negative state was found to be stable in the gap.", "Counting from the valence-band top, the study from r²SCAN's energies, in the same gap, has (+2/+1) at 0.71 eV; (+1/0) at 0.96 eV.", "At a charge of +2, it has 4 S at 2.69 to 2.87 Å and 5 Cu at 2.98 to 3.21 Å, where Ag had 2 S at 2.50 Å and 5 Cu at 2.87 to 3.10 Å, and lies 0.4 Å off the site. At a charge of +1, with one unpaired electron, it has 4 S at 2.71 to 2.87 Å, 5 Cu at 2.97 to 3.20 Å and 2 Ag at 3.26 to 3.31 Å, where Ag had 2 S at 2.50 Å, 5 Cu at 2.87 to 3.10 Å and 2 Ag at 3.09 Å, and lies 0.4 Å off the site. At a charge of 0, it has 4 S at 2.72 to 2.82 Å, 4 Cu at 2.95 to 3.26 Å and 2 Ag at 3.29 Å, where Ag had 2 S at 2.50 Å, 4 Cu at 2.87 to 2.95 Å and 2 Ag at 3.09 Å, and lies 0.5 Å off the site, and one Cu atom has moved 0.8 Å away from the defect's site.", "The 4f electrons of Sm are held in the core, so any band edge, level or trapping that they would bring is left out. No run was made at a negative charge, since the search stops where PBEsol shows no level of the defect's own for more electrons, so such a state isn't ruled out.", "The remaining notes are on the crystal's structure and ground state.", "The crystal's relaxation began in space group Pmc2_1 with 12 atoms in the primitive cell, and ended within 0.03 Å of the higher symmetry of space group Pnma."]}, "run_times": {"this_property": ["Our DFT code, r²SCAN single point, 2 runs (12 atoms): 11 s (54 k-points) and 27 s (200 k-points) on 4 vCPUs (AMD EPYC).", "Our DFT code, HSE06 single point with band energies (12 atoms, 72 k-points, bands at 2 k-points): 1.9 min on 16 vCPUs (AMD EPYC).", "Our DFT code, r²SCAN single point with band energies (12 atoms, 108 k-points, bands at 4 k-points): 17 s on 4 vCPUs (AMD EPYC).", "Our DFT code, r²SCAN DFPT Γ-point phonons, permittivity and Born charges with their ground state (12 atoms, 200 k-points, further k-points of its own for the field's response): 2.9 min on 16 vCPUs (AMD EPYC).", "pydefect, finite-size charge corrections, 11 runs: 2 to 3 s each on 4 vCPUs, summing to 25 s.", "Its runs, timed or not, include those on the perfect crystal, and the semilocal search for the defect's structures."]}}